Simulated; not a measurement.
{"formula": "BaBiPuO6", "space_group": "P-31c", "property": "Bader charges", "method": {"name": "r²SCAN+U (U = 1 eV on Pu), with Bader's analysis of the density", "program": "our DFT code", "known_error": "In our tests on over 100 crystals, our DFT code's and VASP's mean charges of an element differed by 0.01 e in the median, and by about 0.3 e at most, in perchlorates, where our DFT code's match a calculation with all the electrons."}, "notes": ["A Bader charge is not an oxidation state: in a salt it's usually smaller, and in an alloy it also counts how the atoms share the space.", "Our own script averages the atoms' charges, and gives any maximum of the density on a bond between two like atoms of a non-metal or metalloid to those atoms.", "The values leave out spin–orbit coupling.", "The remaining notes are on the crystal's structure and ground state.", "With spin–orbit coupling a gap in r²SCAN+U is usually too narrow, so it needn't be nearer the real one than the gap without.", "r²SCAN+U can choose the wrong magnetic order, or give one to a crystal that really has none."], "caution": "The crystal's structure or ground state is in some doubt; see the notes after the results.", "values": {"mean_charges_e": {"Ba": 1.7, "Bi": 2.0, "Pu": 2.72, "O": -1.07}, "mean_basin_volumes_Å3": {"Ba": 26.6, "Bi": 19.2, "Pu": 13.3, "O": 17.4}}, "structure": {"cell": {"a": 5.9, "c": 10.84}, "sites": [["Ba", "2b", 0, 0, 0], ["Bi", "2c", "1/3", "2/3", 0.25], ["Pu", "2d", "2/3", "1/3", 0.25], ["O", "12i", 0.0413, 0.3916, 0.6473]], "relaxed_in": "r²SCAN+U (U = 1 eV on Pu)", "starting_structure": "a calculated one from the Alexandria database"}, "ground_state": {"method": "r²SCAN+U", "program": "our DFT code", "energy_above_hull_meV_per_atom": 116, "magnetic_order": "antiferromagnetic"}, "notes_on_the_results": {"notes": ["The remaining notes are on the crystal's structure and ground state.", "The ground state's moments on plutonium are the spins alone, without the orbital moments that spin–orbit coupling brings. The real moments on plutonium, and their order, may be quite different, or they may vanish.", "The ground state's band edges weren't searched for again with spin–orbit coupling, so its gap with that may be too wide."]}, "run_times": {"this_property": ["Our DFT code, r²SCAN+U single point with Bader charges (36 atoms, 96 k-points, spin-polarised): 93 s on 16 vCPUs (AMD EPYC)."]}}